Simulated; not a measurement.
{"formula": "U3Si", "space_group": "I4/mcm", "property": "relaxed structure and ground state", "method": {"name": "revPBE", "program": "dft", "in_general": "The crystal is relaxed with density functional theory in a plane-wave PAW code, using revPBE, a GGA functional, with spin. DFT starts from a learned potential's guess (PET-MAD or PET-OMat) where that lies near the starting structure, and from the starting structure too where the guess goes far. A few collinear magnetic orders are tried wherever a moment survives, and the relaxation keeps the starting symmetry unless such an order lowers it. All this is at 0 K, for perfectly ordered crystals, without zero-point energy, spin–orbit coupling, a Hubbard U or long-range dispersion forces.", "caveats": ["Spin–orbit coupling, which is left out, splits the 5f bands of uranium, and DFT can miss strong correlation in them, so the real states at the Fermi level may be quite different."]}, "notes": ["Uranium has no stable isotope, so this crystal is radioactive."], "values": {"volume_Å3_per_atom": 19.47, "density_g_per_cm3": 15.83, "formation_energy_eV_per_atom": -0.254, "band_gap_eV": 0.0, "magnetic_order": "none"}, "structure": {"cell": {"a": 6.034, "c": 8.556}, "sites": [["U", "4b", 0, 0.5, 0.25], ["U", "8h", 0.2221, 0.7221, 0], ["Si", "4a", 0, 0, 0.25]], "relaxed_in": "revPBE", "starting_structure": "a measured one from the Crystallography Open Database", "before_relaxation": {"space_group": "I4/mcm", "cell": {"a": 6.033, "c": 8.69}, "sites": [["U", "4b", 0, 0.5, 0.25], ["U", "8h", 0.226, 0.726, 0], ["Si", "4a", 0, 0, 0.25]]}}, "measured": ["Measured at an unlisted temperature: a = 6.033 Å and c = 8.690 Å (Kimmel and Nadiv, Acta Crystallographica B 31, 1351, 1975; COD 2106537). The relaxed volume is 1.5% smaller. In the measured cell, the relaxed fractional coordinates put every atom within 0.04 Å of its measured place."], "notes_on_the_results": {"notes": ["Relaxed U₃Si: space group I4/mcm, 8 atoms in the primitive cell, 19.47 Å³ per atom, 15.83 g/cm³", "Neighbours: U1 has 8 U (4 at 2.86 and 4 at 3.19 Å) and 4 Si at 3.02 Å [cuboctahedron]. U2 has 8 U (2 at 2.86, 4 at 3.04 and 2 at 3.19 Å) and 4 Si at 3.03 Å [cuboctahedron]. Si has 12 U (4 at 3.02 and 8 at 3.03 Å) [cuboctahedron].", "Formation energy: −0.254 eV per atom, from α-U (space group Cmcm) and Si (space group Fd-3m).", "Magnetism: no moments. No lower state came from starting with parallel or opposed spins.", "Band gap (revPBE): none, so it is a metal. The density of states at the Fermi level, averaged over about 0.1 eV, is 2.20 per eV per atom. Spin–orbit coupling, which is left out, splits the 5f bands of uranium, and DFT can miss strong correlation in them, so the real states at the Fermi level may be quite different."]}, "run_times": {"this_calculation": ["revPBE single point, 12 runs: from 4 s (8 atoms, 200 k-points, light settings) to 3.1 min (8 atoms, 200 k-points, spin-polarised, light settings) on 4 vCPUs, summing to 11 min.", "revPBE relaxation (8 atoms, 7×7×7 k-mesh, 9 steps): 96 s on 4 vCPUs (Intel Xeon).", "revPBE single point with band energies (8 atoms, 7×7×7 k-mesh, bands at 145 k-points): 16 s on 4 vCPUs (AMD EPYC).", "Together these used 50 vCPU-minutes."]}}